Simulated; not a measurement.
{"formula": "K2Rh3S4", "space_group": "Fmmm", "property": "magnetic ground state among collinear orders", "method": {"name": "r²SCAN", "program": "dft", "known_error": "On insulators without a U in our tests, it told rightly whether a magnet has a net moment or is an antiferromagnet in 124 of 135, missed measured ordered moments by 0.4 μB on average, and gave an order to 9 of 22 that really have none. Its competing phases and elements may have used any of our builds. Put on one zero, their energies agreed within 0.13 meV per atom in nine of ten, but about one magnetic run in fifty ended in another state."}, "notes": ["The moments are spins alone, and a site's is that within a sphere whose radius is about 0.4 of its atom's shortest bond.", "A label such as Rh1 counts that element's sites, in the structure's order."], "caution": "Some of these results are doubtful; see the notes after them.", "structure": {"cell": {"a": 5.949, "b": 10.24, "c": 13.308}, "sites": [["K", "8i", 0, 0, 0.3456], ["Rh", "4a", 0, 0, 0], ["Rh", "8e", 0.25, 0.25, 0], ["S", "16m", 0, 0.1663, 0.1189]], "relaxed_in": "r²SCAN", "starting_structure": "a calculated one from the Alexandria database"}, "values": {"magnetic_order": "antiferromagnetic", "kind_of_order_is_decided_in_this_method": true, "net_moment_μB_per_formula_unit": 0.0, "site_moments_μB": {"Rh1": [0.7, -0.7], "Rh2": [0.7, -0.7], "S": [0.13, -0.13]}, "list_of_orders": [{"order": "the ground state's order (spins opposed in none of the Rh1–Rh2 pairs at 2.96 Å and all of the Rh2–Rh2 pairs at 6.65 Å)", "energy_meV_per_magnetic_atom": -1.3}, {"order": "parallel spins", "energy_meV_per_magnetic_atom": 0}, {"order": "spins opposed in 1/4 of the Rh1–Rh2 pairs at 2.96 Å and half of the Rh2–Rh2 pairs at 6.65 Å", "energy_meV_per_magnetic_atom": 20}, {"order": "spins opposed in all of the Rh1–Rh2 pairs at 2.96 Å and none of the Rh2–Rh2 pairs at 6.65 Å (0.3 μB on Rh)", "energy_meV_per_magnetic_atom": 63}]}, "ground_state": {"method": "r²SCAN", "program": "dft", "energy_above_hull_meV_per_atom": 17}, "notes_on_the_results": {"notes": ["By their coarse meshes of k-points, the list's energies can be several meV off.", "Spins are parallel out to 5.95 Å, and opposed in all of the Rh2–Rh2 pairs at 6.65 Å and in all of the Rh1–Rh2 pairs at 7.28 Å. The spins form alternating (001) layers, 6.7 Å apart.", "This is the lowest state found from 13 collinear starts. The list's distances and energies, per Rh, are from rougher runs with fewer k-points, on the structure relaxed from parallel spins. With the full k-points, and relaxed only where that promised a gain, this state lies 1.3 meV per Rh below parallel spins. Relaxing this order promised next to no gain, so its structure is the one to which the parallel start relaxed. The list leaves out further states, from +20 up.", "Calculated moments can open a gap as narrow as this crystal's in one that is really a metal, as r²SCAN's do in TaSe₂, though a real gap may also be wider.", "The ground state leaves out spin–orbit coupling, which is strong on Rh, and can change or remove the moments, and with them the order and any gap."]}}